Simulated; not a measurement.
{"molecule": "Ir(OAc)3", "what": "The cross section and rate for the ionisation of tris(acetato)iridium by electrons, with its polarisability, in the gas", "formula": "C6H9IrO6", "ligands": {"OAc": "acetato"}, "about": "Each species is calculated as one molecule in vacuum, in its lowest form found. Molecules are chosen to fill series, and some have never been made.", "series": ["The ions of M(OAc)3, in the gas", "The ions of IrX3, in the gas", "The ions of Ir(OAc)ₙ, in the gas"], "method": {"structure": "The lowest form found of the neutral, a singlet, from starts that the learned potential OrbMol-v2 proposed. It was relaxed in ωB97X-D3(BJ), in PySCF.", "cross_section": "The binary-encounter-Bethe (BEB) model of Kim and Rudd (Phys. Rev. A 50, 3954), a formula with no fitted constant, on the binding and kinetic energies of Hartree–Fock orbitals from PySCF 2.15.1. Those are in def2-TZVP. The level with the largest share (96%) of the orbital that ωB97X-D3(BJ)'s ion lacks is moved to ωB97M-V's vertical ionisation energy, as is any that lies above that, and the others keep Hartree–Fock's energies, which are often too deep. The rates depend strongly on those levels, so they're rougher than the peak. It's the total over all the ions that a collision gives, but leaves out excitation followed by autoionisation. Orbitals of like energies are listed together. Atoms beyond Ne have that basis uncontracted, and SBKJC core potentials, after Huo and Kim (Chem. Phys. Lett. 319, 576). Ionisation from those cores is left out.", "on_G₀W₀'s_levels": "The same sum, on ωB97X-D3(BJ)'s orbitals in that basis, with their binding energies from PySCF's G₀W₀ (density-fitted, by analytic continuation), and with no level moved. Each estimates a band of the photoelectron spectrum, without spin–orbit coupling, though beyond about 20 eV a real band often breaks up into satellites. Levels that DFT puts deeper than 40 eV only keep DFT's energies, and are marked so. A level's make-up is Löwdin's, in the free atoms' orbitals.", "dipole_and_polarisability": "ωB97M-V without its VV10 term, in PySCF, with all electrons in x2c-TZVPPall and diffuse functions. The polarisability is the electronic part alone, from the dipole in small static fields."}, "checks_against_measurements": ["On 1 measured peak cross section of a transition metal's compound, BEB on Hartree–Fock's levels is off by 0.30 Å² (2.0%), but that is too few to judge. BEB on G₀W₀'s levels is off by 9.7%.", "The rates, and the cross sections away from the peak, aren't checked.", "On 23 measured first photoelectron bands of transition metals' compounds (mostly closed shells), G₀W₀ is off by a mean of 0.25 eV (2.6%) and at most 0.7 eV, which passes the limit of 5% that was set beforehand. Their deeper levels aren't checked.", "On 16 measured polarisabilities (of hydrides, halides, three metallocenes and OsO4), ωB97M-V is off by a mean of 0.31 Å³ (3.6%), which passes the limit of 6% that was set beforehand, as do its trends. It had no case like this one, so this counts as unchecked."], "vertical_ionisation_energy_eV": {"ωB97M-V": 8.21, "PBE0-D3(BJ)": 7.93, "r²SCAN-D4": 7.66, "B2GP-PLYP-D3(BJ)": 8.05}, "Hartree–Fock_orbitals_[binding_eV,kinetic_eV,electrons]": [[10.8, 66.7, 2, "moved to the ionisation energy"], [11.4, 67.0, 4], [12.8, 64.5, 6], [13.2, 62.3, 4], [13.9, 55.8, 2], [14.3, 61.3, 4], [14.8, 51.3, 2], [15.1, 38.6, 2], [15.6, 33.1, 10], [17.5, 39.5, 2], [18.0, 42.3, 4], [18.5, 54.5, 2], [18.8, 49.3, 6], [19.2, 50.7, 4], [21.2, 59.8, 6], [27.9, 38.9, 6], [36.2, 77.5, 6], [39.7, 67.2, 6], [67.8, 60.5, 6], [115.3, 45.8, 2], [308.1, 436.0, 12], [559.8, 794.4, 12]], "BEB_cross_section_Å²": {"10 eV": 0.228, "12 eV": 0.55, "15 eV": 1.83, "20 eV": 6.16, "30 eV": 14.3, "50 eV": 22.2, "70 eV": 24.8, "100 eV": 25.3, "200 eV": 21.5, "500 eV": 13.3, "1000 eV": 8.26}, "its_peak": {"eV": 91, "Å²": 25.3}, "BEB_rate_coefficient_for_Maxwellian_electrons_m³_per_s": {"kT = 2 eV": {"value": 3.9e-16, "with_the_methods'_highest_and_lowest_ionisation_energies": [3.9e-16, 5e-16]}, "kT = 3 eV": {"value": 3.2e-15, "with_the_methods'_highest_and_lowest_ionisation_energies": [3.2e-15, 3.6e-15]}, "kT = 5 eV": {"value": 2.3e-14, "with_the_methods'_highest_and_lowest_ionisation_energies": [2.3e-14, 2.4e-14]}, "kT = 10 eV": {"value": 1.4e-13, "with_the_methods'_highest_and_lowest_ionisation_energies": [1.4e-13, 1.4e-13]}}, "on_G₀W₀'s_levels": {"G₀W₀_levels_[binding_eV,kinetic_eV,electrons,make-up]": [[8.3, 65.3, 2, "74% Ir 5d, 21% O 2p"], [8.7, 65.3, 4, "79% Ir 5d"], [10.9, 69.5, 2, "96% O 2p"], [11.2, 66.2, 4, "96% O 2p"], [11.5, 65.5, 4, "81% O 2p"], [12.1, 58.2, 2, "81% O 2p"], [12.6, 63.0, 4, "66% O 2p"], [13.2, 52.5, 2, "47% O 2p, 31% C 2p"], [13.9, 40.8, 2, "41% C 2p, 32% O 2p"], [14.3, 35.6, 4, "44% C 2p, 28% H 1s"], [14.7, 34.2, 6, "51% C 2p, 32% H 1s"], [16.0, 40.9, 2, "46% C 2p, 34% O 2p"], [16.2, 44.2, 4, "44% O 2p, 40% C 2p"], [16.5, 49.6, 8, "48% O 2p, 30% C 2p"], [17.0, 52.3, 4, "55% O 2p"], [18.6, 57.9, 6, "38% O 2p"], [24.4, 39.6, 6, "48% C 2s, 24% H 1s"], [30.4, 79.0, 6, "69% O 2s, 26% C 2p"], [33.6, 67.6, 6, "53% O 2s, 24% C 2s"], [60.2, 60.7, 6, "98% Ir 5p", "DFT's"], [103.4, 46.8, 2, "98% Ir 5s", "DFT's"], [281.8, 435.5, 12, "99% C 1s", "DFT's"], [523.5, 793.8, 12, "100% O 1s", "DFT's"]], "BEB_cross_section_Å²": {"10 eV": 0.495, "12 eV": 1.42, "15 eV": 3.95, "20 eV": 10.0, "30 eV": 19.4, "50 eV": 28.0, "70 eV": 30.5, "100 eV": 30.6, "200 eV": 25.5, "500 eV": 15.6, "1000 eV": 9.59}, "its_peak": {"eV": 84, "Å²": 30.9}, "BEB_rate_coefficient_for_Maxwellian_electrons_m³_per_s": {"kT = 2 eV": 8.2e-16, "kT = 3 eV": 6e-15, "kT = 5 eV": 3.8e-14, "kT = 10 eV": 2e-13}, "agreement": "Its first level, at 8.33 eV, is 1% below ωB97M-V's vertical ionisation energy without its spin–orbit shift. Its peak is 22% above that on Hartree–Fock's levels, and its rate at kT = 3 eV is 87% above theirs."}, "in_ωB97M-V": {"dipole_moment_D": 0.14, "mean_polarisability_Å³": 18.9}, "atoms_in_ωB97X-D3(BJ)_Å": "Ir 0.000 0.000 0.000; O 0.501 -1.609 -1.203; C 0.060 -1.002 -2.234; C 0.059 -1.629 -3.590; O -0.407 0.165 -2.023; H 0.882 -2.350 -3.674; H 0.135 -0.855 -4.364; H -0.893 -2.166 -3.724; O 0.245 -0.637 1.955; C -0.849 -1.290 1.902; C -1.388 -2.041 3.076; O -1.467 -1.232 0.788; H -2.019 -1.357 3.666; H -2.007 -2.881 2.736; H -0.564 -2.391 3.711; O 1.453 1.439 -0.326; C 0.784 2.295 0.342; C 1.284 3.681 0.590; O -0.325 1.877 0.811; H 1.881 3.674 1.516; H 1.927 4.006 -0.238; H 0.439 4.369 0.724", "run_times": ["ωB97X-D3(BJ) relaxations of a neutral species, with its vibrations, and its single points in four functionals and with spin–orbit coupling, and its ions at that structure, its Hartree–Fock orbitals and its dipole in small fields, in PySCF (22 atoms): 1,966 s on 16 vCPUs (AMD EPYC).", "ωB97X-D3(BJ) single points of a neutral and its cation, with the neutral's Hartree–Fock orbitals and G0W0 levels, in PySCF (22 atoms): 345 s on 16 vCPUs (AMD EPYC)."]}